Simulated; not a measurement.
{"title": "SF₄ breaking its S–F bond, on bare GaP(110)", "sort": "an etchant's dissociation", "process": "chemical etching, by neutral molecules or atoms in a vacuum, with no ions, light or solvent", "equation": "the surface + SF₄(g) → F (on 1 Ga) + SF₃ (on 1 P)", "notation": "A star marks an atom that is bound to the rest of the solid, a dot a dangling bond, and (g) one molecule or atom in the gas.", "surface": "bare GaP(110).", "molecules": ["SF₄, sulfur tetrafluoride"], "series": [{"series": "A molecule breaks one of its bonds on a bare surface (the surface: bare GaP(110))", "what_changes": "the etchant", "here": "SF₄"}, {"series": "A molecule breaks one of its bonds on a bare surface (the etchant: SF₄)", "what_changes": "the surface and its site", "here": "bare GaP(110)"}], "method": {"slab": "The slab was cut from the bulk crystal, with 5 atomic layers and a bare, relaxed back. The lowest 2 are held. For this record DFT relaxed all but the 24 held atoms of the slab's 60 (Ga₃₀P₃₀), in a periodic cell of 11.53 by 10.87 Å at 90° (1.25 nm²) that is 25 Å high.", "dft": "Plane-wave PAW DFT, with a cutoff of 570 eV (around which the plane waves fade out), a 2×2 mesh of k-points shifted from Γ by 0.5 and 0.5 of a step, Gaussian smearing of 0.01 eV and a dipole correction. Each gas is one molecule in a box, at the same cutoff. Structures were converged on r²SCAN+rVV10's own forces, to 0.03 eV/Å unless a doubt says otherwise, by our optimiser, in which a learned potential only chooses the next point. Each energy is then a single point with a search for lower electronic states, magnetic ones included. The values in HSE06-D3(BJ), rev-vdW-DF2, RPBE and ωB97M-V are such single points on r²SCAN+rVV10's structures, and not those methods' own minima or saddles. RPBE has no dispersion term, so can put a state that dispersion binds, as it does a large adsorbed molecule, far too high.", "search": "Paths were searched with the potential PET-MAD (PET-MAD-S 1.6, learned from r²SCAN without spin), with D3(BJ) added. From 8 choices of reacting atoms it relaxed 150 poses with the bonds half made, tried to climb from 24 of them to saddles, and drove the bonds from 10 other starts, and found 14 paths, repeats included. The choices were of these sorts: with only F drawn to Ga; with F drawn to Ga and S to P; with F drawn to Ga and S to Ga. 3 of the lowest paths were then tried in DFT. The record gives one that runs downhill from the gas if there is one, and otherwise the lowest, preferring those without side reactions. A lower path, or another reaction altogether, may exist. Any barrier between the gas and the path's start wasn't searched for in DFT. Beside those counts, a second search from 40 new starts, with another learned potential, offered DFT two further paths. The lowest product was sought from poses of the whole gas, and then by 657 relaxations in another learned potential, with the fragments set down at random sites or as in like cases' products. DFT relaxed 4 of the forms that those searches gave. The times that are listed leave out those searches' runs on the potentials.", "zero_point_terms": "They are harmonic, from the vibrations of 9 atoms at and around the reacting bonds, with all the others held."}, "known_errors": ["This sort of step hasn't been checked against measurements. Where 17 saddles from the same search were set against experiments, mostly for small molecules on silicon and metals, r²SCAN+rVV10's energy from the gas was off by 0.38 eV on average (70% of their mean size), and too low in 16.", "In a random 44 steps with a whole barrier, a harder search from another seed moved that by a mean 0.04 eV (3%), and lowered no highest saddle by over 0.05 eV, but in two it found only a barrier 0.3 or 0.5 eV (5 or 48%) higher. Of eight with a partial or stray path, it lowered one by 1.05 eV (75% of those barriers' mean). Of 11 with no barrier, it gave a saddle in one. ", "Energies are electronic ones, extrapolated to no smearing, with no zero-point, thermal or entropy terms and no spin–orbit coupling. They hold for this slab and coverage, and the slab's size wasn't varied for this case."], "doubts": ["Some of these results are doubtful; see the notes after them."], "reacting_bonds": {"mechanism_searched": "One S–F bond parts. The halves were drawn towards open atoms of the surface, but are free to end anywhere, or to part further.", "site_and_mechanism": "with only F drawn to Ga", "bonds_to_break": ["F64–S61"], "pairs_that_the_search_drew_together": ["Ga49–F64"]}, "outcome": "No barrier was found along this path. DFT followed it downhill to the reacted state. It starts 0.17 eV below the reactants apart, with the gas's nearest atom 3.6 Å from one of the surface's. The lowest product found with no other bond of the gas parted is F (on 1 P) + SF₃ (on 1 Ga). At another site the product's fragments didn't hold, but parted further as DFT relaxed them, for a reaction energy of -1.60 eV in r²SCAN+rVV10.", "values": [{"quantity": "barrier from the path's start to its end", "definition": "No saddle was found, in r²SCAN+rVV10. The other methods didn't test that.", "eV": {"r²SCAN+rVV10": 0.0}}, {"quantity": "reaction energy", "definition": "The energy of the path's end less that of the reactants apart. It's negative where the step releases energy. The product is the minimum in which this path ends, and may not be the lowest.", "eV": {"r²SCAN+rVV10": -0.91, "HSE06-D3(BJ)": -0.85, "rev-vdW-DF2": -0.78, "RPBE": -0.14, "ωB97M-V": -0.7}, "agreement": "The slab's 4 methods with dispersion agree on the sign, and span 0.21 eV, or 23% of r²SCAN+rVV10's value. RPBE, without dispersion, has the same sign as r²SCAN+rVV10.", "zero_point_term_to_add_eV": {"r²SCAN+rVV10": 0.0}}, {"quantity": "reaction energy to the lowest product found"}], "states": {"about": "All of these are r²SCAN+rVV10's, unless a key names another method. An atom's number is its place in the cell, and a bonded neighbour is any atom within about 1.3 times the sum of the covalent radii, which at a saddle can be a mere contact. Energies count from the surface before the step, with any arriving gas far away. A slab's gap and edges are those of the whole thin slab at its k-points, surface states and underside included, so they aren't the material's own. Those points omit Γ, so they can overstate even the slab's gap, and serve only to compare states. Where a molecule has no bound empty level, its LUMO is a state of its box. The dipole is the whole cell's, and is positive where its positive end is on top.", "in_order": [{"state": "the surface before the step", "is": "a minimum", "bonded_neighbours_Å": {"Ga49": "P59 2.31, P55 2.31, P43 2.32"}, "bader_charges_e": {"Ga49": 0.84}, "gap_eV": {"r²SCAN+rVV10": 1.84, "HSE06-D3(BJ)": 2.26}, "band_edges_from_the_vacuum_eV": {"r²SCAN+rVV10": {"highest_filled": -5.87, "lowest_empty": -4.03}, "HSE06-D3(BJ)": {"highest_filled": -6.09, "lowest_empty": -3.83}}, "dipole_e_Å": 0.0}, {"state": "the arriving gas", "is": "a molecule of SF₄", "lengths_Å": {"F64–S61": 1.66}, "bonded_neighbours_Å": {"S61": "F62 1.56, F63 1.56, F65 1.66, F64 1.66", "F64": "S61 1.66"}, "bader_charges_e": {"S61": 2.69, "F64": -0.66}, "homo_lumo_gap_eV": {"r²SCAN+rVV10": 5.69, "HSE06-D3(BJ)": 7.04}}, {"state": "the path's start", "is": "no minimum, but the point from which DFT's free relaxation began, as the potential's search placed it", "energy_eV": -0.17, "lengths_Å": {"F64–S61": 1.68, "Ga49–F64": 3.61}}, {"state": "the path's end", "is": "a minimum", "energy_eV": -0.91, "lengths_Å": {"F64–S61": 4.22, "Ga49–F64": 1.77}, "bonded_neighbours_Å": {"Ga49": "F64 1.77, P59 2.33, P43 2.35, P55 2.43", "S61": "F62 1.57, F65 1.60, F63 1.69, P55 2.32", "F64": "Ga49 1.77"}, "bader_charges_e": {"Ga49": 1.24, "S61": 1.97, "F64": -0.75, "sum over the atoms from the gas": -0.76}, "gap_eV": {"r²SCAN+rVV10": 1.83, "HSE06-D3(BJ)": 2.27}, "dipole_e_Å": -0.28, "other_bonds_since_the_reactants": "P55–S61 formed"}]}, "structures": {"about": "Positions in Å of the reacting groups and the atoms that hold them, with the vacuum along +z. The minima and saddles are r²SCAN+rVV10's. The slab is periodic in its plane, so two bonded atoms may be printed a cell apart.", "the path's start": "P43 3.85 -1.38 11.98; Ga49 3.85 0.36 13.52; P55 5.77 1.50 14.10; P59 1.93 1.51 14.11; S61 4.01 1.14 18.08; F62 5.30 0.48 18.65; F63 2.91 0.50 18.98; F64 3.86 -0.19 17.08; F65 4.18 2.31 19.25", "the path's end": "P43 3.83 -1.37 11.96; Ga49 3.68 0.03 13.84; P55 5.74 1.31 13.80; P59 1.92 1.54 14.12; S61 5.37 2.95 15.39; F62 5.30 1.84 16.50; F63 5.26 4.07 16.65; F64 3.88 -1.00 15.27; F65 6.90 3.38 15.30"}, "notes_on_the_results": {"doubts": ["Off the path, the search met a minimum at -1.00 eV in r²SCAN+rVV10, in which bonds have already changed (Ga53–F65 and P58–S61 formed, and S61–F65 parted). So there may be an easier way, and no value counts from it."]}, "run_times": ["search for the step's paths with the learned potential PET-MAD and D3(BJ) (65 atoms): 556 s on 16 vCPUs (Intel Xeon).", "starts for a second search with the learned potential PET-MAD and D3(BJ) (65 atoms): 188 s on 8 vCPUs (AMD EPYC).", "searches for saddles and their ends with a learned potential, and not DFT (65 atoms): 117 s on one shared H100.", "single points on a second search's paths with the learned potential PET-MAD and D3(BJ) (65 atoms): 30 s on 4 vCPUs (AMD EPYC).", "r²SCAN+rVV10 relaxation, with the learned potential PET-MAD choosing the steps, 7 runs (60 to 65 atoms): 58 to 235 s each on 16 vCPUs (AMD EPYC 9755, Intel Xeon, Intel Xeon 6975P-C).", "r²SCAN+rVV10 single point, with a search for lower electronic states, 9 runs (60 to 65 atoms): 86 to 157 s each on 16 vCPUs (AMD EPYC, AMD EPYC 9755, Intel Xeon, Intel Xeon 6975P-C).", "r²SCAN+rVV10 relaxation of a molecule in the DFT code, with the learned potential PET-MAD choosing the steps (5 atoms): 26 s on 8 vCPUs (AMD EPYC).", "r²SCAN+rVV10 single point of a molecule in the DFT code, with a search for lower electronic states (5 atoms): 24 s on 8 vCPUs (AMD EPYC).", "r²SCAN+rVV10 search for saddles and their ends in the DFT code, with the learned potential PET-MAD choosing the steps (65 atoms): 1,019 s on 16 vCPUs (AMD EPYC).", "rev-vdW-DF2 single point, with a search for lower electronic states, 2 runs (60 to 65 atoms): 92 to 171 s each on 16 vCPUs (Intel Xeon, Intel Xeon 6975P-C).", "RPBE single point, with a search for lower electronic states, 2 runs (60 to 65 atoms): 47 to 89 s each on 16 vCPUs (AMD EPYC, Intel Xeon 6975P-C).", "HSE06-D3(BJ) single point, with a search for lower electronic states, 2 runs (60 to 65 atoms): 18 to 19 s each on one H100.", "ωB97M-V single point, with a search for lower electronic states, 2 runs (60 to 65 atoms): 47 to 48 s each on one H100.", "rev-vdW-DF2 single point of a molecule in the DFT code, with a search for lower electronic states (5 atoms): 17 s on 8 vCPUs (AMD EPYC).", "RPBE single point of a molecule in the DFT code, with a search for lower electronic states (5 atoms): 8 s on 8 vCPUs (AMD EPYC).", "HSE06-D3(BJ) single point of a molecule in the DFT code, with a search for lower electronic states (5 atoms): 17 s on 8 vCPUs (AMD EPYC).", "ωB97M-V single point of a molecule in the DFT code, with a search for lower electronic states (5 atoms): 55 s on 8 vCPUs (AMD EPYC).", "rev-vdW-DF2 single points on 2 structures in the DFT code, with a search for lower electronic states (65 atoms): 295 s on 16 vCPUs (Intel Xeon).", "RPBE single points on 2 structures in the DFT code, with a search for lower electronic states (65 atoms): 122 s on 16 vCPUs (Intel Xeon).", "HSE06-D3(BJ) single points on 2 structures in the DFT code, with a search for lower electronic states (65 atoms): 2,573 s on 16 vCPUs (Intel Xeon).", "ωB97M-V single points on 2 structures in the DFT code, with a search for lower electronic states (65 atoms): 6,810 s on 16 vCPUs (AMD EPYC 9755).", "r²SCAN+rVV10 force constants by finite differences in the DFT code, 3 runs (60 to 65 atoms): 327 to 2,203 s each on 16 vCPUs (Intel Xeon).", "r²SCAN+rVV10 force constants by finite differences in the DFT code (5 atoms): 89 s on 8 vCPUs (AMD EPYC)."]}